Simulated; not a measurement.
{"formula": "LaAl2", "space_group": "Fd-3m", "property": "relaxed structure and ground state", "method": {"name": "r²SCAN+D4", "program": "dft", "in_general": "The crystal is relaxed with density functional theory in a plane-wave PAW code, using r²SCAN+D4, with spin. That is r²SCAN, a meta-GGA functional, with the D4 correction for dispersion forces. DFT starts from a learned potential's guess (PET-MAD or PET-OMat) where that lies near the starting structure, and from the starting structure too where the guess goes far. A few collinear magnetic orders are tried wherever a moment survives, and the relaxation keeps the starting symmetry unless such an order lowers it. All this is at 0 K, for perfectly ordered crystals, without zero-point energy, spin–orbit coupling or a Hubbard U. D4 adds an attraction between pairs of atoms, whose strength goes by their elements, their numbers of neighbours and their estimated charges, and a term for triples. For many elements the pairs' strength can change abruptly with the number of neighbours, which put steps of up to 40 meV per atom in the energies of their measured crystals as we scaled the cells. Such steps turned up with Be, Na, Mg, K, Ca, Cr, Mn, Fe, Co, Ni, Rb, Sr, Tc, Ru, Pd, In, Sn, Cs, Ba, Eu, Re, Os, Tl and Pb, though seldom with some of them. Smaller ones, of up to about 7 meV per atom, also turned up with some of the other elements, most often Mo and W."}, "structure": {"origin_choice": 2, "cell": {"a": 8.106}, "sites": [["La", "8a", 0.125, 0.125, 0.125], ["Al", "16d", 0.5, 0.5, 0.5]], "relaxed_in": "r²SCAN+D4", "starting_structure": "a calculated one from the Materials Project", "before_relaxation": {"space_group": "Fd-3m", "origin_choice": 2, "cell": {"a": 8.129}, "sites": [["La", "8a", 0.125, 0.125, 0.125], ["Al", "16d", 0.5, 0.5, 0.5]]}}, "values": {"volume_Å3_per_atom": 22.19, "density_g_per_cm3": 4.81, "formation_energy_eV_per_atom": -0.54, "band_gap_eV": 0.0, "magnetic_order": "none"}, "notes_on_the_results": {"notes": ["Relaxed LaAl₂: space group Fd-3m, 6 atoms in the primitive cell, 22.19 Å³ per atom, 4.81 g/cm³", "Neighbours: La has 12 Al at 3.36 Å and 4 La at 3.51 Å. Al has 6 Al at 2.87 Å and 6 La at 3.36 Å [icosahedron].", "Formation energy: −0.540 eV per atom, from double hcp La (space group P6_3/mmc) and fcc Al (space group Fm-3m).", "Magnetism: no moments. No lower state came from starting with parallel or opposed spins.", "Band gap (r²SCAN+D4): none, so it is a metal. The density of states at the Fermi level, averaged over about 0.1 eV, is 0.61 per eV per atom."]}, "run_times": {"this_calculation": ["r²SCAN+D4 single point, 10 runs: from 3 s (6 atoms, 6×6×6 k-mesh, light settings) to 14 s (12 atoms, 108 k-points, spin-polarised, light settings) on 4 vCPUs, summing to 85 s.", "r²SCAN+D4 relaxation (6 atoms, 7×7×7 k-mesh, 4 steps): 6 s on 4 vCPUs (Intel Xeon).", "r²SCAN+D4 single point with band energies (6 atoms, 7×7×7 k-mesh, bands at 72 k-points): 7 s on 4 vCPUs (Intel Xeon).", "Together these used 6.5 vCPU-minutes."]}}